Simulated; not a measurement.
{"formula": "Rb2NaZrOF5", "space_group": "I4mm", "property": "Bader charges", "method": {"name": "r²SCAN, with Bader's analysis of the density", "program": "our DFT code", "known_error": "In our tests on over 100 crystals, our DFT code's and VASP's mean charges of an element differed by 0.01 e in the median, and by about 0.3 e at most, in perchlorates, where our DFT code's match a calculation with all the electrons."}, "notes": ["A Bader charge is not an oxidation state: in a salt it's usually smaller, and in an alloy it also counts how the atoms share the space.", "Our own script averages the atoms' charges, and gives any maximum of the density on a bond between two like atoms of a non-metal or metalloid to those atoms.", "The remaining notes are on the crystal's structure and ground state.", "The gap of a halide in r²SCAN is typically 25 to 35% too narrow, by our tests."], "values": {"mean_charges_e": {"Rb": 0.9, "Na": 0.9, "Zr": 2.7, "O": -1.28, "F": -0.82}, "mean_basin_volumes_Å3": {"Rb": 24.8, "Na": 8.0, "Zr": 10.1, "O": 17.9, "F": 15.9}}, "structure": {"cell": {"a": 6.135, "c": 8.763}, "sites": [["Rb", "4b", 0, 0.5, 0], ["Na", "2a", 0, 0, 0.2393], ["Zr", "2a", 0, 0, 0.7622], ["O", "2a", 0, 0, 0.9738], ["F", "2a", 0, 0, 0.5087], ["F", "8c", 0.2372, 0.2372, 0.7382]], "relaxed_in": "r²SCAN", "starting_structure": "a calculated one from the Alexandria database"}, "ground_state": {"method": "r²SCAN", "program": "our DFT code", "energy_above_hull_meV_per_atom": 11, "magnetic_order": "none"}, "run_times": {"this_property": ["Our DFT code, r²SCAN single point with Bader charges (10 atoms, 6×6×6 k-mesh): 19 s on 4 vCPUs (Intel Xeon)."]}}